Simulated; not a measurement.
{"formula": "CsAcCdTe3", "space_group": "Cmcm", "property": "electric field gradients and quadrupole couplings", "method": {"name": "r²SCAN+rVV10", "program": "dft", "known_error": "In our tests on 74 crystals, 83 quadrupole couplings of various elements lay typically 10% from the measured ones, and within 25% four times in five, though small ones can be far off."}, "notes": ["The gradients are for atoms at rest. Vzz is the tensor's principal value of largest size. A coupling is the size of eQVzz/h, for the isotope's tabulated quadrupole moment Q (Stone, IAEA, INDC(NDS)-0833, 2021). A site's number counts its element's sites in the structure's order.", "Spin–orbit coupling is left out, which can move the gradients at and beside Te. In our tests it moved some heavy elements' by next to nothing, and Bi's in Bi₂Se₃ by over half.", "We haven't compared a gradient at Ac with measurement, so the known error doesn't cover it.", "The remaining notes are on the crystal's structure and ground state.", "The gap in r²SCAN+rVV10 is typically 20 to 30% too narrow, by our tests.", "With spin–orbit coupling a gap in r²SCAN+rVV10 is usually too narrow, so it needn't be nearer the real one than the gap without."], "caution": "Some of these results are doubtful; see the notes after them.", "values": {"sites": {"Cs": {"Vzz_1e21_V_per_m2": -0.65, "asymmetry": 0.14, "Vzz_axis": "along c", "isotope": "133Cs", "quadrupole_coupling_size_MHz": 0.054, "highest_NQR_line_MHz": 0.012}, "Cd": {"Vzz_1e21_V_per_m2": -6.83, "asymmetry": 0.22}, "Ac": {"Vzz_1e21_V_per_m2": 8.22, "asymmetry": 0.26}, "Te1": {"Vzz_1e21_V_per_m2": 19.7, "asymmetry": 0.89}, "Te2": {"Vzz_1e21_V_per_m2": 29.2, "asymmetry": 0.05}}}, "structure": {"cell": {"a": 4.759, "b": 16.541, "c": 12.561}, "sites": [["Cs", "4c", 0, 0.2548, 0.25], ["Cd", "4c", 0, 0.5413, 0.25], ["Ac", "4a", 0, 0, 0], ["Te", "4c", 0, 0.9361, 0.25], ["Te", "8f", 0, 0.3671, 0.5612]], "relaxed_in": "r²SCAN+rVV10", "starting_structure": "a guess, made by putting other elements into another crystal's structure, and relaxing or resizing it with learned potentials"}, "ground_state": {"method": "r²SCAN+rVV10", "program": "dft", "energy_above_hull_meV_per_atom": 0, "magnetic_order": "none"}, "notes_on_the_results": {"notes": ["Where the asymmetry is near 1, Vzz's sign and axis say little."]}, "run_times": {"this_property": ["r²SCAN+rVV10 single point with electric field gradients (12 atoms, 96 k-points): 44 s on 4 vCPUs (AMD EPYC)."]}}